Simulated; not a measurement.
{"formula": "CaNiPt2", "space_group": "R-3m", "property": "magnetic moments under pressure", "method": {"name": "r²SCAN, from cells of slightly less and more volume with the shape and atoms relaxed, at 0 K", "program": "dft", "known_error": "In our tests of r²SCAN on three strongly magnetic metals, the net moment's fall with pressure was within 12% of the measured one in two of them, but three times too small in YFe₂, and in 29 crystals whose d ln m/d ln V was 1 or more, another meta-GGA found no magnetic order in half, and typically differed by a factor of two in the rest."}, "notes": ["The values leave out spin–orbit coupling."], "caution": "The crystal's structure or ground state is in some doubt; see the notes after the results.", "values": {"log_moment_slope_with_log_volume": 4.89, "hydrostatic_bulk_modulus_GPa": 149}, "structure": {"cell": {"a": 5.371, "c": 24.529}, "sites": [["Ca", "3a", 0, 0, 0], ["Ca", "6c", 0, 0, 0.141], ["Ni", "3b", 0, 0, 0.5], ["Ni", "6c", 0, 0, 0.3326], ["Pt", "18h", 0.1664, 0.8336, 0.2512]], "relaxed_in": "r²SCAN", "starting_structure": "a calculated one from the Open Quantum Materials Database"}, "ground_state": {"method": "r²SCAN", "program": "dft", "energy_above_hull_meV_per_atom": 68, "magnetic_order": "ferrimagnetic", "kind_of_order_is_decided_in_this_method": false}, "notes_on_the_results": {"notes": ["With 2% less and more volume (steps of 0.02 in ln V), and the shape and atoms relaxed, in the same magnetic order, the pressure changes by +3.12 and −2.82 GPa, which is a bulk modulus of 149 GPa. Each 1% of volume changes a by 0.32% and c by 0.36%.", "The integral of the spin density's size, which is 0.15 μB per atom, changes by −9.60% when squeezed and by +9.96% when stretched, so d ln m/d ln V is 4.89. The net moment changes by −0.001 and −0.003 μB per formula unit.", "The remaining notes are on the crystal's structure and ground state.", "DFT often gives a metal weak moments that the real one lacks, so this one's may not be real."]}, "run_times": {"this_property": ["r²SCAN relaxation in a fixed cell, 5 runs (12 atoms, 500 k-points, spin-polarised): from 28 s (2 steps) to 85 s (3 steps) on 16 vCPUs (Intel Xeon), summing to 4.0 min."]}}